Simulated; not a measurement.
{"formula": "Ag2Au4Al", "space_group": "Cmmm", "property": "optical response and colour of a metal", "method": {"name": "r²SCAN", "program": "dft", "known_error": "In our tests on 21 metals, its reflectance near 633 nm missed the measured one by 4 percentage points in the median, but by 19 to 28 in copper, TiN and AuAl₂, and in an earlier test by 38 in VN."}, "notes": ["The spectrum is that of independent particles, without local fields or spin–orbit coupling. The free electrons' damping isn't calculated, but taken as 0.1 eV. The transitions between bands are smeared by 0.1 eV, and their lifetimes, which would smooth peaks and dips, are left out.", "A reflectance is a flat surface's at normal incidence, and the colour is that of its mirror reflection in daylight. They and ε are means over polarisations. The film is free-standing and has that mean ε, and the sunlight is AM1.5G. The sphere is far smaller than the wavelength, and a value for a range is a mean over photon energy.", "r²SCAN puts the filled d bands of Ag and Au too high, so any transitions from them begin too low, in a true metal by some tenths of an eV.", "The lowest plasmon is taken as the first energy at which ε₁ rises through zero with an ε₂ under 2, or under 5 if that zero is sharp."], "values": {"unscreened_plasma_energy_of_free_electrons_eV": 6.96, "least_unscreened_plasma_energy_over_polarisations_eV": 5.95, "polarisation_of_plasmon_and_onset": "along a", "lowest_plasmon_eV": null, "interband_onset_eV": null, "reflectance_percent": {"450 nm": 73, "550 nm": 83, "633 nm": 82, "650 nm": 82}, "permittivity_at_633_nm": {"ε1": -21, "ε2": 13}, "interband_ε2": {"0.5 eV": 84, "0.75 eV": 53, "1 eV": 45, "1.25 eV": 34, "1.5 eV": 21, "2 eV": 12, "3 eV": 4.3, "5 eV": 4.2}, "plasmonic_quality_−ε1/ε2_at_633_nm": 1.6, "colour_CIELAB": {"L*": 92, "a*": -3, "b*": 7, "C*": 8}, "sunlight_absorbed_by_an_opaque_piece_percent": 20, "daylight_through_a_10_nm_film_percent": 31, "width_of_hyperbolic_range_eV": 0.0, "absorption_of_a_small_sphere_in_water_um2_per_um3": {"400 to 700 nm": 24, "700 to 1350 nm": 2.3}, "mean_interband_ε2_from_800_to_2500_nm": 45}, "structure": {"cell": {"a": 2.936, "b": 28.557, "c": 2.899}, "sites": [["Ag", "4i", 0, 0.2083, 0], ["Au", "4i", 0, 0.0605, 0], ["Au", "4j", 0, 0.3628, 0.5], ["Al", "2c", 0.5, 0, 0.5]], "relaxed_in": "r²SCAN", "starting_structure": "a calculated one from the Alexandria database"}, "ground_state": {"method": "r²SCAN", "program": "dft", "energy_above_hull_meV_per_atom": 83, "magnetic_order": "none"}, "notes_on_the_results": {"notes": ["The free electrons' plasma energy is 6.96 eV (7.5 along a, 6.0 along b and 7.3 along c). The plasmon is given for light polarised along a, where the crystal conducts best. That polarisation's ε₁ first rises through zero at 6.98 eV, but with an ε₂ of 3.2 that is too damped to count as a plasmon. With such a loss a zero counts only if its width is under a fifth of its energy, and this one's width is more than that energy. That polarisation has no plasmon up to 22 eV.", "Up to 8 eV, the mean ε₂ of the transitions between bands has a local peak of 5.9 at 3.5 eV. For light polarised along a, the ε₂ of the transitions between bands is already over 1 at 0.3 eV, the lowest energy that is looked at, so no onset is given.", "At 633 nm, by axis, ε is −19 + 7.8i along a, −19 + 21i along b and −24 + 10i along c. Depending on the polarisation, it reflects 85% along a, 75% along b and 86% along c, a contrast of 11 points.", "The absorption of a small sphere of it in water has no strong, clear peak between 0.5 and 5 eV, but rises to 87 μm² per μm³ by 5 eV. The sphere's plasmon needs ε₁ near −3.5 and a small ε₂.", "From 6.17 eV to 6.97 eV, ε₁ is negative for one polarisation and positive for another. But to count as hyperbolic it has to be larger in size than ε₂ in both, and no such range is 0.05 eV wide. Within that stretch it comes nearest at 6.68 eV, where ε is −0.22 + 3.6i along a, 0.22 + 3.4i along b and 0.35 + 3.7i along c."]}, "run_times": {"this_property": ["r²SCAN single point with independent-particle optics (7 atoms, 484 k-points, 98 bands, k·p interpolation between the k-points): 90 s on 4 vCPUs (AMD EPYC)."]}}